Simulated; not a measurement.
{"formula": "C13H16N2O2S", "space_group": "P-1", "property": "Bader charges", "method": {"name": "r²SCAN+rVV10, with Bader's analysis of the density", "program": "our DFT code", "known_error": "In our tests on over 100 crystals, our DFT code's and VASP's mean charges of an element differed by 0.01 e in the median, and by about 0.3 e at most, in perchlorates, where our DFT code's match a calculation with all the electrons."}, "notes": ["Sites are numbered by element in the order of the structure's list, and are given only where an element's atoms differ by 0.05 e or more.", "A Bader charge is not an oxidation state: in a salt it's usually smaller, and in an alloy it also counts how the atoms share the space.", "Our own script averages the atoms' charges, and gives any maximum of the density on a bond between two like atoms of a non-metal or metalloid to those atoms.", "The remaining notes are on the crystal's structure and ground state.", "In a crystal of molecules, the gap in r²SCAN+rVV10 was typically 35 to 45% narrower than by G₀W₀ in our tests."], "values": {"mean_charges_e": {"C": 0.26, "H": 0.11, "O": -1.22, "N": -1.33, "S": 0.04}, "charges_of_unlike_sites_e": {"C1": -0.08, "C2": 0.99, "C3": -0.02, "C4": -0.02, "C5": -0.02, "C6": -0.01, "C7": -0.04, "C8": -0.02, "C9": 0.04, "C10": 1.45, "C11": 0.7, "C12": -0.01, "C13": 0.41, "H1": 0.04, "H2": 0.07, "H3": 0.01, "H4": 0.07, "H5": 0.09, "H6": 0.08, "H7": 0.0, "H8": 0.51, "H9": 0.05, "H10": 0.0, "H11": 0.06, "H12": 0.02, "H13": 0.06, "H14": 0.01, "H15": 0.1, "H16": 0.52, "N1": -1.3, "N2": -1.36}, "mean_basin_volumes_Å3": {"C": 9.1, "H": 6.1, "O": 17.4, "N": 13.1, "S": 30.3}}, "structure": {"cell": {"a": 7.401, "b": 9.565, "c": 10.323, "alpha": 64.96, "beta": 77.52, "gamma": 69.23}, "sites": [["C", "2i", 0.0631, 0.1573, 0.3618], ["C", "2i", 0.0726, 0.3266, 0.2784], ["C", "2i", 0.1832, 0.3659, 0.1373], ["C", "2i", 0.1904, 0.5249, 0.0591], ["C", "2i", 0.1908, -0.0005, 0.8702], ["C", "2i", 0.2218, 0.2364, 0.6485], ["C", "2i", 0.2791, 0.2501, 0.0771], ["C", "2i", 0.2916, 0.5643, 0.9267], ["C", "2i", 0.3001, 0.0542, 0.7236], ["C", "2i", 0.3326, 0.3073, 0.5103], ["C", "2i", 0.3736, 0.5751, 0.3423], ["C", "2i", 0.3831, 0.2879, 0.9444], ["C", "2i", 0.3916, 0.4464, 0.8683], ["H", "2i", 0.0139, 0.113, 0.2979], ["H", "2i", 0.0351, 0.8457, 0.5426], ["H", "2i", 0.0378, 0.0232, 0.8599], ["H", "2i", 0.0708, 0.2701, 0.6248], ["H", "2i", 0.1154, 0.6159, 0.1045], ["H", "2i", 0.2078, 0.0759, 0.3929], ["H", "2i", 0.1961, 0.0657, 0.9328], ["H", "2i", 0.2002, 0.5279, 0.5285], ["H", "2i", 0.2155, 0.297, 0.7192], ["H", "2i", 0.2515, 0.8715, 0.9338], ["H", "2i", 0.2734, 0.1268, 0.1342], ["H", "2i", 0.2893, -0.0063, 0.6576], ["H", "2i", 0.2992, 0.6868, 0.8664], ["H", "2i", 0.4548, 0.0219, 0.7347], ["H", "2i", 0.4588, 0.1965, 0.9003], ["H", "2i", 0.4776, 0.6244, 0.6927], ["O", "2i", 0.0097, 0.5676, 0.6725], ["O", "2i", 0.4402, 0.2279, 0.4409], ["N", "2i", 0.2994, 0.4722, 0.4658], ["N", "2i", 0.4925, 0.502, 0.736], ["S", "2i", 0.2926, 0.7729, 0.3084]], "relaxed_in": "r²SCAN+rVV10", "starting_structure": "a measured one from the Crystallography Open Database"}, "ground_state": {"method": "r²SCAN+rVV10", "program": "our DFT code", "energy_above_hull_meV_per_atom": 148, "magnetic_order": "none"}, "run_times": {"this_property": ["Our DFT code, r²SCAN+rVV10 single point with Bader charges (68 atoms, 72 k-points): 42 s on 16 vCPUs (AMD EPYC)."]}}